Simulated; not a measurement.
{"material": "an amorphous solid of 12.5% H, 87.5% Si by atoms, at 2.4 g/cm³", "nominal_atomic_percent": {"H": 12.5, "Si": 87.5}, "how_its_cells_were_made": "Learned potentials (NEPs) cooled 6 melts of about 112 atoms (starting temperature 1900 to 2000 K) at 4.4 to 280 K/ps, at the stated density. Of several coolings of each, the amorphous one of lowest energy was annealed by the learned potential PET-MAD. The amorphous ones were 4 from NEP89 and 2 from the NEP fitted to PBEsol. VASP, in r²SCAN+rVV10 without spin, then relaxed each glass's atoms at 0 K. Springs hindered gas molecules from forming while it was hot. The density is an input. So fast a quench leaves far more dangling bonds than a real film has, and the composition may really crystallise or unmix.", "cell": "Number 4 of 6. One cell's values scatter about the glass's.", "atoms_in_the_cell": {"H": 14, "Si": 98}, "structure": {"method": "A learned potential's quench, last relaxed in r²SCAN+rVV10 by our DFT code.", "cubic_cell_side_angstrom": 12.416, "positions_angstrom": {"H": [[4.58, 4.23, 2.62], [10.53, 4.48, 6.08], [4.99, 7.94, 2.65], [4.74, 10.23, 6.33], [10.91, 6.34, 6.61], [3.2, 5.61, 3.07], [5.95, 5.61, 4.5], [1.91, 9.64, 3.25], [1.01, 10.46, 1.48], [0.18, 11.67, 6.51], [12.08, 8.14, 8.42], [0.67, 10.24, 8.48], [4.73, 5.83, 10.62], [6.5, 3.34, 3.9]], "Si": [[9.78, 12.39, 7.2], [7.95, 6.94, 2.18], [5.25, 2.56, 3.61], [5.55, 8.04, 11.94], [11.52, 9.03, 5.51], [10.0, 6.19, 9.43], [0.82, 0.7, 9.84], [4.83, 4.99, 1.33], [2.94, 7.83, 9.22], [0.95, 7.39, 8.13], [0.62, 3.38, 7.61], [7.43, 9.24, 5.07], [9.28, 6.23, 0.45], [10.83, 3.34, 7.02], [4.51, 10.96, 1.27], [1.91, 11.27, 3.96], [6.51, 7.81, 8.32], [5.31, 0.13, 6.67], [1.51, 8.25, 2.54], [11.65, 7.9, 2.57], [6.77, 11.61, 8.24], [8.09, 9.71, 8.49], [5.02, 9.59, 4.98], [1.48, 10.74, 0.08], [7.86, 0.25, 3.96], [7.98, 9.13, 2.78], [11.75, 10.2, 9.16], [10.85, 10.76, 4.08], [8.25, 0.89, 8.75], [12.15, 3.58, 3.7], [2.55, 2.29, 0.36], [1.37, 2.88, 9.69], [9.67, 0.93, 10.62], [11.52, 6.39, 0.9], [3.5, 9.45, 12.21], [6.64, 3.77, 0.4], [5.55, 2.4, 7.04], [8.83, 2.25, 4.52], [4.24, 0.73, 0.43], [6.01, 1.8, 1.4], [3.93, 3.28, 5.54], [3.24, 5.85, 10.47], [6.65, 4.29, 10.54], [10.15, 3.1, 11.28], [3.53, 5.07, 7.03], [6.59, 6.65, 10.36], [8.99, 3.93, 0.78], [10.16, 9.6, 2.18], [12.28, 4.03, 10.95], [3.32, 3.98, 9.11], [7.79, 0.29, 1.67], [2.78, 5.38, 0.27], [0.44, 5.57, 4.69], [2.8, 12.14, 9.4], [6.8, 10.64, 1.43], [12.27, 6.09, 9.9], [7.5, 3.32, 6.16], [10.63, 1.48, 5.73], [0.19, 7.55, 11.66], [9.74, 0.21, 0.38], [8.79, 3.03, 8.01], [4.36, 7.24, 7.46], [8.75, 7.3, 10.93], [5.57, 11.12, 10.13], [8.89, 11.13, 5.37], [7.74, 7.28, 6.45], [0.27, 1.57, 4.77], [9.84, 7.04, 7.37], [11.81, 0.93, 1.23], [10.28, 9.28, 7.58], [3.43, 7.93, 5.43], [10.24, 10.42, 0.01], [8.81, 9.58, 10.77], [0.74, 2.76, 1.81], [5.7, 7.06, 1.66], [1.1, 0.56, 12.13], [8.83, 4.28, 9.85], [10.98, 6.97, 4.53], [1.22, 5.46, 6.86], [1.38, 8.81, 6.25], [2.02, 2.05, 6.22], [3.04, 0.12, 7.15], [9.03, 5.77, 3.88], [0.59, 4.65, 0.6], [4.17, 11.21, 3.51], [9.83, 3.74, 3.02], [3.53, 9.99, 9.93], [2.39, 6.57, 3.87], [5.59, 0.4, 4.4], [5.28, 2.76, 9.38], [6.8, 9.96, 11.69], [2.2, 7.64, 0.43], [4.58, 0.78, 10.54], [12.42, 12.27, 3.21], [1.53, 11.08, 6.22], [11.18, 0.01, 9.11], [12.16, 9.76, 11.36], [7.22, 5.42, 5.27]]}}, "density": {"method": "It's an input.", "g_per_cm3": 2.4}, "pressure": {"method": "The static pressure at that density, in r²SCAN+rVV10 by our DFT code.", "known_error": "It was within 1.5 GPa of VASP's in 19 films. It depends on the quench, and isn't a prediction of a deposited film's stress.", "gpa": 5.7}, "thermal_conductivity": {"method": "Calculated by the harmonic theory of Allen and Feldman, in r²SCAN+rVV10 without spin, by our plane-wave PAW DFT code. That relaxed the cell's atoms again at its volume, to 0.003 eV/Å, and found its force constants by perturbation theory, at 500 eV and the k-point (¼, ¼, ¼). They were interpolated to 4×4×4 wavevectors. The long-ranged forces of the Born charges are left out in this cell, where the filled and empty levels at that k-point, which may be a defect's, lie within 0.5 eV, and the levels there are smeared by 0.05 eV. A mode's diffusivity sums its couplings to the others by the heat flux, and we gave that sum's delta function a Gaussian's standard deviation of 1.1 meV, which is four spacings of the lower half of the modes. The modes have Bose–Einstein statistics, and the structure is frozen at every temperature. Anharmonicity, the long free paths of sound waves, any electrons' heat and a film's interfaces are left out.", "known_error": "It failed its check, and can read far too low. For 17 films of silicon nitride, silicon and carbon at room temperature, it gave a median 0.7 of the measured value, and 0.4 to 1.0 for eight in ten. It told them apart no better than one constant does. Hydrogenated silicon came out at a third of the measured value, and a bulk diamond-like carbon at under a tenth. Three carbon films read 0.8 to 1.5 at room temperature, and 0.4 to 0.9 at 100 K.", "cautions": ["Some of these results are doubtful; see the notes after them."], "at_300_k_w_per_m_k": 0.727, "along_x_y_and_z_at_300_k_w_per_m_k": [0.749, 0.719, 0.713], "by_temperature_w_per_m_k": {"100 K": 0.43, "150 K": 0.565, "200 K": 0.645, "250 K": 0.695, "300 K": 0.727, "400 K": 0.763, "500 K": 0.781, "600 K": 0.792}, "notes_on_the_results": {"cautions": ["In this cell, halving or doubling the Gaussian changes the value at 100 K by 13%."]}}, "run_times": ["r²SCAN+rVV10 relaxation, perturbation theory and Allen–Feldman sums in our DFT code (112 atoms): 1,535 s on 16 vCPUs (AMD EPYC)."]}